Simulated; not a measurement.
{"formula": "Ag(BF4)2", "space_group": "C2/m", "property": "band gap", "method": {"name": "HSE06, without phonons or spin–orbit coupling", "program": "dft", "known_error": "We have no test on such magnets, and in our tests on 44 magnetic insulators of 3d metals HSE06 missed the measured gap by 0.7 eV on average."}, "notes": ["The least direct gap is taken within one spin.", "Coordinates of k are in the reciprocal axes of the conventional cell.", "The remaining notes are on the crystal's structure and ground state.", "r²SCAN+rVV10 can choose the wrong magnetic order, or give one to a crystal that really has none."], "caution": "The crystal's structure or ground state is in some doubt; see the notes after the results.", "values": {"band_gap_eV": 2.99, "gap_type": "indirect", "valence_top_at": "zone-boundary point k = (1, 0, 0)", "conduction_bottom_at": "zone-boundary point k = (1, 0, −0.5)", "least_direct_gap_eV": 3.05, "least_direct_gap_at": "zone-boundary point k = (1, 0, 0)", "sizes_of_the_largest_moments_within_atomic_spheres_μB": {"Ag": 0.67}}, "structure": {"cell": {"a": 8.706, "b": 5.93, "c": 4.756, "beta": 92.8}, "sites": [["Ag", "2a", 0, 0, 0], ["B", "4i", 0.3182, 0, 0.671], ["F", "4i", 0.1465, 0, 0.67], ["F", "4i", 0.3519, 0, 0.3964], ["F", "8j", 0.1334, 0.3076, 0.1838]], "relaxed_in": "r²SCAN+rVV10", "starting_structure": "a calculated one from the Alexandria database"}, "ground_state": {"method": "r²SCAN+rVV10", "program": "dft", "energy_above_hull_meV_per_atom": 11, "band_gap_eV": 1.05, "magnetic_order": "ferromagnetic", "kind_of_order_is_decided_in_this_method": false}, "notes_on_the_results": {"notes": ["Both edges belong to the minority spin.", "The remaining notes are on the crystal's structure and ground state.", "The crystal's relaxation moved far from the starting structure.", "The magnetic order is undecided, since the lowest states are too close to rank with confidence.", "The gap depends on the order: in r²SCAN+rVV10 and on the same k-points, another state, with opposed spins and no net moment, has a gap that is 0.16 eV wider."]}, "run_times": {"this_property": ["HSE06 single point with band energies (11 atoms, 50 k-points, bands at 5 k-points, spin-polarised): 23 s on 16 vCPUs (AMD EPYC)."]}}